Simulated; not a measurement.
{"formula": "Mg3Ga2Cl8", "space_group": "C2/m", "property": "one free layer's structure and bands, and the energy to peel it off the crystal", "method": {"name": "r²SCAN+rVV10, with HSE06 for the gap that is marked so", "program": "dft", "known_error": "In our tests its exfoliation energies lay within the wide scatter of measurements for three crystals and 35% under the one measurement for a fourth, the gaps of 11 monolayers were on average a fifth narrower than tunnelling spectra give on a substrate (which itself narrows them), and the ionisation energies of three dichalcogenides were within 0.15 eV of the usual values on a substrate, so that with the narrow gaps their affinities came out 0.4 to 0.6 eV too large, while wide-gap BN's ionisation energy was 1.5 eV too small. Those tests were all without HSE06."}, "notes": ["X lies along the layer's a, and Y along its b.", "Here k is in the reciprocal vectors of the layer's cell.", "The layer's values leave out spin–orbit coupling.", "The layer was relaxed with about 14 Å of vacuum between its images, keeping its symmetry, and wasn't tested for distortions or unstable vibrations. Its cell is converged to about 0.3% by its stress, with any steps made between relaxations in fixed cells.", "The space group and the ground state are the bulk crystal's, as are the sizes of the errors in the later notes, though their warnings about the method hold for the layer too.", "The remaining notes are on the crystal's structure and ground state.", "The gap of a halide in r²SCAN+rVV10 is typically 25 to 35% too narrow, by our tests."], "caution": "Some of these results are doubtful; see the notes after them.", "structure": {"free_layer": {"layer_group_in_its_standard_setting": "p2/m11", "cell": {"a": 6.302, "b": 7.283, "gamma": 90.0}, "columns": ["element", "x", "y", "height_Å"], "atoms": [["Mg", 0.0, 0.5, 0.0], ["Mg", 0.5, 0.2467, 0.0], ["Mg", 0.5, 0.7533, 0.0], ["Ga", 0.9946, 0.0, -2.922], ["Ga", 0.0054, 0.0, 2.922], ["Cl", 0.3542, 0.0, -1.45], ["Cl", 0.8268, 0.2601, -1.403], ["Cl", 0.8268, 0.7399, -1.403], ["Cl", 0.3307, 0.5, -1.358], ["Cl", 0.6693, 0.5, 1.358], ["Cl", 0.1732, 0.2601, 1.403], ["Cl", 0.1732, 0.7399, 1.403], ["Cl", 0.6458, 0.0, 1.45]], "relaxed_in": "r²SCAN+rVV10"}, "bulk_crystal": {"cell": {"a": 14.783, "b": 7.336, "c": 6.368, "beta": 107.62}, "sites": [["Mg", "2a", 0, 0, 0], ["Mg", "4h", 0, 0.2564, 0.5], ["Ga", "4i", 0.2847, 0, 0.8478], ["Cl", "4i", 0.0968, 0, 0.3988], ["Cl", "4i", 0.3948, 0, 0.5607], ["Cl", "8j", 0.0975, 0.2376, 0.8946]], "relaxed_in": "r²SCAN+rVV10", "starting_structure": "a calculated one from the Alexandria database"}}, "values": {"exfoliation_energy_meV_per_Å2": 11.3, "exfoliation_energy_meV_per_atom": 41, "exfoliation_energy_without_relaxing_the_layer_meV_per_Å2": 13.9, "layer_band_gap_eV": 4.92, "layer_gap_is_direct": false, "layer_least_direct_gap_eV": 5.03, "layer_valence_top_at": "a point near k = (0.17, 0.5)", "layer_conduction_bottom_at": "X", "layer_band_gap_hse06_eV": 5.36, "layer_ionisation_energy_eV": 6.51, "layer_electron_affinity_eV": 1.59, "layer_magnetic_order": "none", "layer_thickness_between_outermost_nuclei_Å": 5.84, "layer_strain_when_freed_percent": {"least": -1.0, "greatest": -0.7}, "layer_spacing_in_the_crystal_Å": 7.04, "shortest_contact_between_layers_Å": 3.33}, "ground_state": {"method": "r²SCAN+rVV10", "program": "dft", "energy_above_hull_meV_per_atom": 84, "magnetic_order": "none"}, "notes_on_the_results": {"notes": ["Where the edges lie is less sure than the gap, since other valleys may come close.", "In HSE06, by the DFT code, at the same positions and without spin–orbit coupling, the layer's gap is 5.36 eV, indirect by 0.12 eV. The crystal's gap in HSE06 is 4.93 eV.", "The shortest contact between the crystal's layers is Ga–Cl, which may be partly a chemical bond, unlike those in the van der Waals crystals of our tests."]}, "run_times": {"this_property": ["r²SCAN+rVV10 single point, 9 runs (13 atoms): from 10 s (48 k-points) to 21 s (16 k-points, cell with vacuum) on 4 vCPUs (Intel Xeon), summing to 2.1 min.", "r²SCAN+rVV10 single point, 3 runs (13 atoms, 48 k-points): 5 to 8 s each on 16 vCPUs (Intel Xeon), summing to 21 s.", "r²SCAN+rVV10 relaxation in a fixed cell, 4 runs (13 atoms, 12 k-points, cell with vacuum): from 7 s (4 steps) to 15 s (5 steps) on 16 vCPUs, summing to 47 s.", "r²SCAN+rVV10 single point with band energies, 2 runs (13 atoms, 16 k-points, cell with vacuum): 17 s (bands at 32 k-points) and 24 s (bands at 51 k-points) on 16 vCPUs (Intel Xeon).", "HSE06 single point with band energies (13 atoms, 9 k-points, bands at 4 k-points, cell with vacuum): 16 s on 32 vCPUs (Intel Xeon).", "HSE06 single point with band energies (13 atoms, 24 k-points, bands at 7 k-points): 13 s on 16 vCPUs (Intel Xeon).", "Together these used 50 vCPU-minutes."]}}